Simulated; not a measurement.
{"formula": "NdGaO3", "space_group": "Pnma", "property": "the optical frequencies, with the atoms that move in each", "method": {"name": "lattice dynamics at Γ, starting from the crystal as relaxed in vdW-DF-cx", "program": "VASP 6.6.1", "run_in": "vdW-DF-cx", "as_run": ["VASP calculated the vibrations at Γ from displacements in vdW-DF-cx, for the relaxed crystal."], "in_general": "The harmonic frequencies at the zone centre of the primitive cell are calculated in the ground state's own method and magnetic order, for a metal or an insulator. They leave out the longitudinal shift, anharmonicity and the rest of the zone, so they can't show that a crystal is stable. Against 15 or more crystals' measurements, r²SCAN's and HSE06's highest frequency was typically 2 or 3% off, more if soft. Our DFT code gives the force constants, or VASP the forces on displaced atoms, from which our own scripts take them. The scripts impose the crystal's symmetry and the acoustic sum rule, and find the modes.", "caveats": ["Our PAW files hold the 4f electrons of Nd in the core, as those of a trivalent ion, so its 4f moments and levels are left out unless a method treats that shell by name."]}, "notes": ["VASP calculated the vibrations at Γ from displacements in vdW-DF-cx, for the relaxed crystal."], "structure": {"cell": {"a": 5.539, "b": 7.723, "c": 5.425}, "sites": [["Nd", "4c", 0.0491, 0.25, 0.4879], ["Ga", "4a", 0, 0, 0], ["O", "4c", 0.4809, 0.25, 0.5836], ["O", "8d", 0.2086, 0.5448, 0.7091]], "relaxed_in": "vdW-DF-cx", "starting_structure": "a measured one from the Crystallography Open Database"}, "values": {"lowest_optical_vibration_at_Γ_in_cm⁻¹": 94, "highest_vibration_at_Γ_without_the_longitudinal_shift_in_cm⁻¹": 670}, "notes_on_the_results": {"notes": ["Optical vibrations at Γ in cm⁻¹, each with the element that has the largest share of its kinetic energy: 94 (86% Nd), 100 (92% Nd), 111 (97% Nd), 117 (76% Nd), 118 (76% Nd), 146 (98% Nd), 148 (91% Nd), 157 (99% Nd), 159 (82% Ga), 163 (75% Ga), 167 (92% Nd), 175 (43% Ga), 179 (41% Ga), 179 (50% Ga), 186 (95% Ga), 212 (100% O), 234 (87% O), 237 (69% Ga), 243 (100% O), 249 (69% Ga), 257 (63% O), 262 (54% Ga), 272 (60% O), 280 (65% O), 284 (77% Ga), 288 (71% Ga), 289 (57% Ga), 292 (100% O), 301 (69% Ga), 315 (66% O), 323 (99% O), 340 (76% O), 348 (86% O), 349 (97% O), 349 (95% O), 359 (98% O), 361 (90% O), 378 (87% O), 395 (100% O), 395 (100% O), 398 (100% O), 423 (90% O), 444 (99% O), 453 (100% O), 455 (97% O), 462 (100% O), 508 (100% O), 517 (88% O), 537 (96% O), 538 (95% O), 550 (96% O), 559 (97% O), 567 (97% O), 581 (97% O), 608 (97% O), 645 (100% O), 670 (100% O). In a polar crystal these are the transverse frequencies.", "Each element's frequency in cm⁻¹, if one of its atoms moved in every primitive cell, all in step, with the other atoms held, as a root mean square over sites and directions: Nd 152, Ga 250 and O 424. The root mean square of all the frequencies at Γ, with the three acoustic ones as zero, is 353 cm⁻¹."]}, "run_times": {"this_calculation": ["VASP, vdW-DF-cx forces in one displaced cell for Γ phonons, 20 runs (20 atoms, 36 k-points): 96 s to 4.3 min each on 16 vCPUs, summing to 58 min."]}}